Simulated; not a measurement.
{"material": "amorphous Nb₀.₇La₀.₃O₂.₂ on AlGaAs₂", "family": "amorphous insulators on silicon, germanium and other cubic channels", "design": {"channel": "AlGaAs2", "host": "Nb", "guest": "La", "share": 0.3, "nitrogen": 0}, "what": "one periodic stack of amorphous Nb₀.₇La₀.₃O₂.₂ and AlGaAs₂(001), with two interfaces", "formula": "Al24Ga24La12Nb28As40O100", "method": "A stack is periodic, with two abrupt interfaces on AlGaAs₂(001), and has no native oxide, interlayer, hydrogen or fixed charge. Both of the channel's faces end in Al and Ga. The insulator has just enough extra anions to take the electrons of the faces' cut bonds. The channel is an unstrained, ordered cell of eight atoms, and not a random alloy. The insulator was melted and quenched between the faces by the learned potential PET-MAD, with every mass set to 25 u, under restraints that keep the channel whole, its back bonds free of anions, the anions apart and the film unpolarised. Then r²SCAN relaxed it for up to about eight steps at one k-point, with the channel's inner planes held, and lined up the two sides by the potentials at their atoms. The insulator's edges are medians over 6 cells of the glass alone, which PET-MAD quenched and r²SCAN relaxed. They are from PBE0 with 1/ε∞ of exact exchange, in one snapshot of PET-MAD's zero-point and 300 K vibrations. The channel's edges are HSE06's at r²SCAN's lattice, with the valence edge raised as spin–orbit coupling raises r²SCAN's. The code is our DFT code, but for the channel's lattice and spin–orbit shift and the glass's ε∞, which are VASP's.", "check_against_measurements": {"summary": "This method failed its check, against internal photoemission from one group on 12 channels and photoemission from seven groups on silicon. Between channels, a change in the insulator's conduction edge over the channel's valence edge was 0.68 eV off (root mean square), where 0.5 was allowed and predicting no change gives 0.70. A change of insulator was 0.69 eV off for electrons, against 0.64, and 0.87 for holes, against 0.92. Without silica, both were about twice as far off as predicting no change. Against internal photoemission, the conduction edges of insulators other than silica lay 0.5 eV too low on silicon, on average, and 0.5 eV too high on germanium. Barriers for holes were 0.7 eV too high on average, and Al₂O₃'s and HfO₂'s on silicon 0.9 to 2.3 eV too high. Nine of the alloy channels weren't compared, SiGe among them. The channel's gap, which the barrier for electrons subtracts, is unchecked, as are the density, the permittivity and the bonds.", "properties": {}}, "caveats": ["The potential feels no long-range field, and it sets where the ions near the interface end up, and so the interface's dipole. Melting eight pairs again in r²SCAN moved their mean barriers by up to 0.7 eV, and the standard errors leave that out.", "A stack has a gap if r²SCAN gives it over 0.3 eV at its one k-point. The others are averaged in, and the mean is unsound if they are the majority.", "By our own rule, a cell is partly crystallised if its cations' strongest Bragg peak is over half a perfect crystal's. Glassy ones have 0.15 to 0.4 of it, and some lie between.", "The hybrid's gaps of these glasses can miss those of real films by about 2 eV either way. Silica's is 9.9 eV against a measured 8.9 (Afanas'ev and Stesmans, 2000)."], "this_stack": {"electron_barrier_ev": 0.447, "hole_barrier_ev": 3.221, "r2scan_gap_at_one_k_point_ev": 1.26}, "mean_of_all_stacks": {"electron_barrier_ev": 0.365, "hole_barrier_ev": 3.302, "percent_with_a_gap": 100.0}, "partly_crystallised": false, "strongest_bragg_peak_of_the_cations": 0.195, "mean_atom_of_the_channel_faces": {"bonds_to_insulator_anions": 1.938, "bonds_to_insulator_cations": 0.062, "bonds_along_the_face": 0.0, "share_with_under_four_bonds": 0.062}, "largest_force_left_ev_angstrom": 0.662, "quench_ps": 13.8, "structure_from_learned_potential": {"lattice_angstrom": [[11.347, 0.0, 0.0], [0.0, 11.347, 0.0], [0.0, 0.0, 36.735]], "sites_fractional": [["Al", 0.0305, 0.0117, 0.3867], ["Ga", 0.2295, 0.2217, 0.3738], ["Al", 0.0209, 0.5312, 0.392], ["Ga", 0.2245, 0.7374, 0.3825], ["Al", 0.5237, 0.038, 0.3885], ["Ga", 0.7204, 0.2265, 0.3721], ["Al", 0.5077, 0.5407, 0.3938], ["Ga", 0.7203, 0.7376, 0.3881], ["As", 0.1109, 0.378, 0.3488], ["As", 0.3823, 0.1198, 0.3424], ["As", 0.1174, 0.8749, 0.3434], ["As", 0.3758, 0.6293, 0.3483], ["As", 0.6119, 0.3901, 0.3493], ["As", 0.8859, 0.1211, 0.3482], ["As", 0.6169, 0.8811, 0.35], ["As", 0.8727, 0.6277, 0.3515], ["Al", 0.9994, 0.252, 0.3082], ["Ga", 0.2498, 0.9963, 0.3072], ["Al", 0.9921, 0.7449, 0.309], ["Ga", 0.2495, 0.4987, 0.3108], ["Al", 0.5017, 0.2559, 0.308], ["Ga", 0.7494, 0.9944, 0.3102], ["Al", 0.5, 0.7529, 0.3098], ["Ga", 0.7512, 0.503, 0.311], ["As", 0.1246, 0.125, 0.2703], ["As", 0.3754, 0.375, 0.2703], ["As", 0.1246, 0.625, 0.2703], ["As", 0.3754, 0.875, 0.2703], ["As", 0.6246, 0.125, 0.2703], ["As", 0.8754, 0.375, 0.2703], ["As", 0.6246, 0.625, 0.2703], ["As", 0.8754, 0.875, 0.2703], ["Al", 0.0, 0.0, 0.2317], ["Ga", 0.25, 0.25, 0.2317], ["Al", 0.0, 0.5, 0.2317], ["Ga", 0.25, 0.75, 0.2317], ["Al", 0.5, 0.0, 0.2317], ["Ga", 0.75, 0.25, 0.2317], ["Al", 0.5, 0.5, 0.2317], ["Ga", 0.75, 0.75, 0.2317], ["As", 0.1246, 0.375, 0.1931], ["As", 0.3754, 0.125, 0.1931], ["As", 0.1246, 0.875, 0.1931], ["As", 0.3754, 0.625, 0.1931], ["As", 0.6246, 0.375, 0.1931], ["As", 0.8754, 0.125, 0.1931], ["As", 0.6246, 0.875, 0.1931], ["As", 0.8754, 0.625, 0.1931], ["Al", 0.0, 0.25, 0.1544], ["Ga", 0.25, 0.0, 0.1544], ["Al", 0.0, 0.75, 0.1544], ["Ga", 0.25, 0.5, 0.1544], ["Al", 0.5, 0.25, 0.1544], ["Ga", 0.75, 0.0, 0.1544], ["Al", 0.5, 0.75, 0.1544], ["Ga", 0.75, 0.5, 0.1544], ["As", 0.1246, 0.125, 0.1158], ["As", 0.3754, 0.375, 0.1158], ["As", 0.1246, 0.625, 0.1158], ["As", 0.3754, 0.875, 0.1158], ["As", 0.6246, 0.125, 0.1158], ["As", 0.8754, 0.375, 0.1158], ["As", 0.6246, 0.625, 0.1158], ["As", 0.8754, 0.875, 0.1158], ["Al", 0.9981, 0.9987, 0.0769], ["Ga", 0.2507, 0.2527, 0.0784], ["Al", 0.9914, 0.5096, 0.0765], ["Ga", 0.2481, 0.7548, 0.0763], ["Al", 0.4916, 0.0042, 0.0775], ["Ga", 0.7508, 0.2497, 0.0781], ["Al", 0.5029, 0.4993, 0.0774], ["Ga", 0.7527, 0.747, 0.0744], ["As", 0.1204, 0.3782, 0.0444], ["As", 0.365, 0.1268, 0.0369], ["As", 0.1174, 0.8766, 0.036], ["As", 0.3783, 0.6253, 0.0398], ["As", 0.6345, 0.3793, 0.039], ["As", 0.8783, 0.1295, 0.0394], ["As", 0.6177, 0.8801, 0.0405], ["As", 0.8788, 0.6277, 0.0297], ["Al", 0.0081, 0.2574, 0.0017], ["Ga", 0.1986, 0.0408, 0.9998], ["Al", 0.0307, 0.7402, 0.9894], ["Ga", 0.226, 0.5169, 0.0072], ["Al", 0.5188, 0.2349, 0.0057], ["Ga", 0.7299, 0.0237, 0.0057], ["Al", 0.5144, 0.7406, 0.0019], ["Ga", 0.794, 0.4508, 0.9954], ["O", 0.6018, 0.1333, 0.816], ["O", 0.0592, 0.4205, 0.6208], ["La", 0.8124, 0.7895, 0.6346], ["Nb", 0.0125, 0.2519, 0.7953], ["Nb", 0.0795, 0.6639, 0.7896], ["O", 0.6165, 0.6518, 0.9776], ["O", 0.4305, 0.0144, 0.4247], ["O", 0.967, 0.5102, 0.691], ["O", 0.9568, 0.659, 0.823], ["O", 0.9576, 0.6521, 0.6042], ["O", 0.1917, 0.3686, 0.478], ["O", 0.7947, 0.5236, 0.4937], ["O", 0.4041, 0.4355, 0.5118], ["O", 0.8305, 0.4639, 0.5731], ["O", 0.6202, 0.6293, 0.4052], ["O", 0.487, 0.3238, 0.6836], ["O", 0.6336, 0.1337, 0.3994], ["O", 0.5101, 0.2377, 0.7504], ["O", 0.8514, 0.9232, 0.5977], ["O", 0.1228, 0.6597, 0.8946], ["O", 0.5488, 0.5958, 0.8266], ["O", 0.3039, 0.1988, 0.9316], ["O", 0.711, 0.4007, 0.7095], ["O", 0.4243, 0.485, 0.4304], ["O", 0.6334, 0.4012, 0.6278], ["Nb", 0.9995, 0.5222, 0.5806], ["La", 0.9245, 0.0365, 0.5561], ["O", 0.2435, 0.0161, 0.4791], ["O", 0.1964, 0.7725, 0.8009], ["O", 0.9631, 0.4906, 0.4341], ["Nb", 0.8944, 0.8606, 0.4594], ["O", 0.6446, 0.4331, 0.5381], ["Nb", 0.3587, 0.3564, 0.9329], ["O", 0.0184, 0.5599, 0.53], ["O", 0.1069, 0.1375, 0.7808], ["O", 0.0854, 0.1538, 0.6052], ["O", 0.9329, 0.3733, 0.9802], ["O", 0.5807, 0.0984, 0.916], ["Nb", 0.6604, 0.5, 0.5882], ["O", 0.3204, 0.3323, 0.6134], ["O", 0.2352, 0.2797, 0.5496], ["Nb", 0.463, 0.3943, 0.6408], ["La", 0.0648, 0.4967, 0.9286], ["O", 0.7983, 0.165, 0.9395], ["La", 0.9038, 0.1836, 0.8848], ["O", 0.1022, 0.156, 0.9824], ["O", 0.6334, 0.1475, 0.9882], ["O", 0.0682, 0.0913, 0.9033], ["Nb", 0.1437, 0.2949, 0.5989], ["O", 0.6087, 0.8274, 0.9052], ["La", 0.3705, 0.6238, 0.7933], ["O", 0.8222, 0.2175, 0.5531], ["O", 0.2632, 0.1567, 0.8588], ["Nb", 0.0632, 0.6485, 0.6964], ["O", 0.7694, 0.8193, 0.4305], ["Nb", 0.5567, 0.7375, 0.8557], ["O", 0.7593, 0.4681, 0.8469], ["Nb", 0.5129, 0.0896, 0.7762], ["O", 0.2515, 0.932, 0.8828], ["Nb", 0.3436, 0.3654, 0.454], ["O", 0.9625, 0.7142, 0.4719], ["Nb", 0.878, 0.3801, 0.7101], ["O", 0.3635, 0.3823, 0.8169], ["O", 0.6933, 0.2715, 0.4953], ["O", 0.4553, 0.2562, 0.4713], ["Nb", 0.2223, 0.0668, 0.9116], ["O", 0.6875, 0.2979, 0.8895], ["O", 0.1774, 0.6598, 0.7336], ["O", 0.428, 0.6995, 0.8922], ["O", 0.4391, 0.5117, 0.9387], ["O", 0.4447, 0.7536, 0.7496], ["La", 0.7547, 0.6134, 0.7972], ["O", 0.4404, 0.5035, 0.736], ["Nb", 0.5586, 0.3917, 0.7353], ["La", 0.2529, 0.7709, 0.928], ["O", 0.058, 0.1371, 0.5113], ["O", 0.1347, 0.6223, 0.3999], ["O", 0.3645, 0.0497, 0.788], ["Nb", 0.7812, 0.4751, 0.8973], ["O", 0.8784, 0.5982, 0.9108], ["O", 0.4788, 0.2576, 0.5538], ["Nb", 0.5381, 0.3144, 0.513], ["O", 0.1379, 0.628, 0.9801], ["O", 0.2418, 0.9735, 0.9542], ["O", 0.2195, 0.4023, 0.895], ["O", 0.5877, 0.9655, 0.7523], ["Nb", 0.5309, 0.642, 0.9332], ["O", 0.9433, 0.3541, 0.758], ["Nb", 0.2683, 0.3198, 0.8527], ["O", 0.9472, 0.3576, 0.4963], ["Nb", 0.2703, 0.9917, 0.4337], ["O", 0.9873, 0.9504, 0.4279], ["O", 0.715, 0.7748, 0.8396], ["O", 0.2448, 0.4195, 0.9652], ["O", 0.2511, 0.8346, 0.4222], ["O", 0.479, 0.49, 0.5845], ["O", 0.4585, 0.8148, 0.8265], ["O", 0.7644, 0.8142, 0.7695], ["La", 0.5749, 0.3484, 0.8364], ["O", 0.634, 0.4231, 0.7791], ["La", 0.9611, 0.7771, 0.8853], ["O", 0.8644, 0.9401, 0.5016], ["O", 0.1586, 0.0913, 0.4002], ["O", 0.9694, 0.7825, 0.6845], ["La", 0.196, 0.9743, 0.8196], ["O", 0.911, 0.2606, 0.6838], ["O", 0.0998, 0.3208, 0.8329], ["O", 0.2971, 0.2798, 0.4159], ["Nb", 0.3438, 0.4195, 0.5613], ["O", 0.7518, 0.8579, 0.6982], ["O", 0.9198, 0.3772, 0.899], ["Nb", 0.8769, 0.8343, 0.7312], ["O", 0.797, 0.9875, 0.8819], ["O", 0.4316, 0.7643, 0.962], ["O", 0.9567, 0.6841, 0.749], ["La", 0.3606, 0.6765, 0.6952], ["Nb", 0.9426, 0.5488, 0.4816], ["O", 0.4224, 0.5363, 0.6549], ["O", 0.214, 0.5057, 0.57], ["O", 0.1681, 0.5354, 0.7961], ["Nb", 0.8036, 0.3479, 0.5263], ["Nb", 0.6593, 0.2419, 0.9381], ["O", 0.6582, 0.6474, 0.7386], ["O", 0.9954, 0.9212, 0.836], ["O", 0.1757, 0.6546, 0.6622], ["O", 0.5327, 0.7837, 0.6844], ["O", 0.7481, 0.9392, 0.9623], ["O", 0.495, 0.2957, 0.9613], ["Nb", 0.5979, 0.7954, 0.73], ["O", 0.4234, 0.3342, 0.8835], ["O", 0.6824, 0.649, 0.6012], ["Nb", 0.6819, 0.9673, 0.9177], ["O", 0.0294, 0.3394, 0.5599], ["O", 0.8894, 0.176, 0.8184], ["O", 0.7187, 0.4113, 0.9486], ["Nb", 0.0985, 0.2861, 0.5139], ["La", 0.8171, 0.9616, 0.8131], ["O", 0.0184, 0.8028, 0.9467], ["O", 0.9348, 0.9635, 0.7522], ["O", 0.6395, 0.59, 0.8974]]}, "structure_after_r2scan": {"lattice_angstrom": [[11.347, 0.0, 0.0], [0.0, 11.347, 0.0], [0.0, 0.0, 36.735]], "sites_fractional": [["Al", 0.0245, 0.0091, 0.3864], ["Ga", 0.2315, 0.2224, 0.3732], ["Al", 0.0387, 0.5312, 0.3915], ["Ga", 0.2208, 0.7593, 0.3866], ["Al", 0.5246, 0.0323, 0.3892], ["Ga", 0.7192, 0.2248, 0.3728], ["Al", 0.505, 0.5288, 0.3903], ["Ga", 0.7174, 0.7217, 0.3866], ["As", 0.1215, 0.382, 0.3483], ["As", 0.3824, 0.1149, 0.3427], ["As", 0.1147, 0.877, 0.3429], ["As", 0.3702, 0.639, 0.3509], ["As", 0.6121, 0.3855, 0.3479], ["As", 0.8843, 0.1236, 0.3482], ["As", 0.6204, 0.8765, 0.3508], ["As", 0.8765, 0.6198, 0.3522], ["Al", 0.0009, 0.2536, 0.3086], ["Ga", 0.2483, 0.9951, 0.3066], ["Al", 0.9912, 0.743, 0.3091], ["Ga", 0.2549, 0.5057, 0.3103], ["Al", 0.4997, 0.2524, 0.3075], ["Ga", 0.7494, 0.9946, 0.3102], ["Al", 0.499, 0.7527, 0.3103], ["Ga", 0.7523, 0.5013, 0.3103], ["As", 0.1246, 0.125, 0.2703], ["As", 0.3754, 0.375, 0.2703], ["As", 0.1246, 0.625, 0.2703], ["As", 0.3754, 0.875, 0.2703], ["As", 0.6246, 0.125, 0.2703], ["As", 0.8754, 0.375, 0.2703], ["As", 0.6246, 0.625, 0.2703], ["As", 0.8754, 0.875, 0.2703], ["Al", 0.0, 0.0, 0.2317], ["Ga", 0.25, 0.25, 0.2317], ["Al", 0.0, 0.5, 0.2317], ["Ga", 0.25, 0.75, 0.2317], ["Al", 0.5, 0.0, 0.2317], ["Ga", 0.75, 0.25, 0.2317], ["Al", 0.5, 0.5, 0.2317], ["Ga", 0.75, 0.75, 0.2317], ["As", 0.1246, 0.375, 0.1931], ["As", 0.3754, 0.125, 0.1931], ["As", 0.1246, 0.875, 0.1931], ["As", 0.3754, 0.625, 0.1931], ["As", 0.6246, 0.375, 0.1931], ["As", 0.8754, 0.125, 0.1931], ["As", 0.6246, 0.875, 0.1931], ["As", 0.8754, 0.625, 0.1931], ["Al", 0.0, 0.25, 0.1544], ["Ga", 0.25, 0.0, 0.1544], ["Al", 0.0, 0.75, 0.1544], ["Ga", 0.25, 0.5, 0.1544], ["Al", 0.5, 0.25, 0.1544], ["Ga", 0.75, 0.0, 0.1544], ["Al", 0.5, 0.75, 0.1544], ["Ga", 0.75, 0.5, 0.1544], ["As", 0.1246, 0.125, 0.1158], ["As", 0.3754, 0.375, 0.1158], ["As", 0.1246, 0.625, 0.1158], ["As", 0.3754, 0.875, 0.1158], ["As", 0.6246, 0.125, 0.1158], ["As", 0.8754, 0.375, 0.1158], ["As", 0.6246, 0.625, 0.1158], ["As", 0.8754, 0.875, 0.1158], ["Al", 0.9994, 0.9968, 0.0769], ["Ga", 0.2524, 0.2503, 0.0787], ["Al", 0.9932, 0.5071, 0.0765], ["Ga", 0.2501, 0.7518, 0.0768], ["Al", 0.4939, 0.0016, 0.0774], ["Ga", 0.7515, 0.2476, 0.078], ["Al", 0.5042, 0.4974, 0.0773], ["Ga", 0.7533, 0.7454, 0.0748], ["As", 0.1205, 0.373, 0.0446], ["As", 0.3654, 0.1231, 0.0373], ["As", 0.1188, 0.8706, 0.0368], ["As", 0.3776, 0.6206, 0.0395], ["As", 0.6341, 0.3751, 0.0384], ["As", 0.8764, 0.1244, 0.039], ["As", 0.6171, 0.8731, 0.0402], ["As", 0.877, 0.6225, 0.0299], ["Al", 0.0076, 0.2514, 0.0022], ["Ga", 0.2002, 0.0353, 0.0012], ["Al", 0.0304, 0.7309, 0.9917], ["Ga", 0.2276, 0.5082, 0.007], ["Al", 0.5189, 0.2286, 0.0058], ["Ga", 0.7307, 0.0136, 0.0051], ["Al", 0.516, 0.7312, 0.0015], ["Ga", 0.7934, 0.4442, 0.9952], ["O", 0.6056, 0.1034, 0.8147], ["O", 0.1129, 0.4004, 0.6176], ["La", 0.8411, 0.743, 0.6342], ["Nb", 0.0241, 0.2041, 0.7944], ["Nb", 0.0642, 0.6423, 0.7981], ["O", 0.6148, 0.6393, 0.9769], ["O", 0.4331, 0.0087, 0.4262], ["O", 0.9883, 0.4795, 0.6939], ["O", 0.9345, 0.6321, 0.8286], ["O", 0.9881, 0.6109, 0.6011], ["O", 0.2353, 0.3396, 0.4817], ["O", 0.8465, 0.4801, 0.4933], ["O", 0.457, 0.3972, 0.5059], ["O", 0.875, 0.4235, 0.5686], ["O", 0.6167, 0.615, 0.4045], ["O", 0.5218, 0.2953, 0.6807], ["O", 0.6334, 0.1295, 0.3996], ["O", 0.5272, 0.2076, 0.7481], ["O", 0.8712, 0.8832, 0.5991], ["O", 0.12, 0.6457, 0.8969], ["O", 0.5213, 0.5967, 0.8245], ["O", 0.3075, 0.1867, 0.9328], ["O", 0.731, 0.3718, 0.7137], ["O", 0.4211, 0.4576, 0.425], ["O", 0.6804, 0.3634, 0.6245], ["Nb", 0.0369, 0.4837, 0.5773], ["La", 0.9116, 0.9961, 0.553], ["O", 0.2414, 0.0852, 0.478], ["O", 0.2022, 0.7311, 0.8043], ["O", 0.0077, 0.4639, 0.4335], ["Nb", 0.8992, 0.8335, 0.4563], ["O", 0.6879, 0.3886, 0.5323], ["Nb", 0.3598, 0.347, 0.9321], ["O", 0.0666, 0.529, 0.5279], ["O", 0.1201, 0.0862, 0.7847], ["O", 0.1458, 0.1365, 0.6169], ["O", 0.934, 0.3689, 0.9804], ["O", 0.5836, 0.0829, 0.9156], ["Nb", 0.705, 0.4544, 0.5829], ["O", 0.3706, 0.2962, 0.6096], ["O", 0.2819, 0.2314, 0.5482], ["Nb", 0.509, 0.361, 0.6365], ["La", 0.0631, 0.4807, 0.9289], ["O", 0.8011, 0.1513, 0.941], ["La", 0.9003, 0.1695, 0.8844], ["O", 0.1034, 0.1499, 0.9841], ["O", 0.6326, 0.1382, 0.9887], ["O", 0.0694, 0.0895, 0.9052], ["Nb", 0.1951, 0.2663, 0.5987], ["O", 0.6027, 0.8142, 0.9035], ["La", 0.3513, 0.5739, 0.7855], ["O", 0.8479, 0.192, 0.5529], ["O", 0.2757, 0.1335, 0.8605], ["Nb", 0.0881, 0.615, 0.6987], ["O", 0.7713, 0.79, 0.4308], ["Nb", 0.5273, 0.7371, 0.853], ["O", 0.7424, 0.4451, 0.8474], ["Nb", 0.5232, 0.0587, 0.7737], ["O", 0.2415, 0.9139, 0.8862], ["Nb", 0.3726, 0.3324, 0.4527], ["O", 0.9766, 0.6888, 0.4706], ["Nb", 0.896, 0.3444, 0.7084], ["O", 0.3564, 0.3581, 0.8156], ["O", 0.7453, 0.2301, 0.4878], ["O", 0.5016, 0.23, 0.4621], ["Nb", 0.2222, 0.0565, 0.9131], ["O", 0.691, 0.2749, 0.8894], ["O", 0.2147, 0.6141, 0.7317], ["O", 0.4202, 0.6901, 0.8928], ["O", 0.4398, 0.501, 0.9371], ["O", 0.4534, 0.7177, 0.7466], ["La", 0.73, 0.5936, 0.8016], ["O", 0.4451, 0.4664, 0.7308], ["Nb", 0.5716, 0.3635, 0.7341], ["La", 0.2494, 0.76, 0.9323], ["O", 0.0741, 0.0857, 0.5241], ["O", 0.1296, 0.643, 0.4033], ["O", 0.3729, 0.0297, 0.7845], ["Nb", 0.777, 0.4588, 0.8979], ["O", 0.8747, 0.5818, 0.9125], ["O", 0.5266, 0.2056, 0.5432], ["Nb", 0.5877, 0.2724, 0.5045], ["O", 0.1373, 0.6193, 0.9808], ["O", 0.2427, 0.9652, 0.9561], ["O", 0.2176, 0.3823, 0.8943], ["O", 0.5977, 0.9291, 0.7516], ["Nb", 0.5326, 0.6335, 0.9319], ["O", 0.9643, 0.2927, 0.7534], ["Nb", 0.2661, 0.2958, 0.8527], ["O", 0.0003, 0.3083, 0.4946], ["Nb", 0.2725, 0.0301, 0.433], ["O", 0.9751, 0.9405, 0.426], ["O", 0.6857, 0.7694, 0.8356], ["O", 0.2464, 0.4102, 0.9648], ["O", 0.2312, 0.8744, 0.4248], ["O", 0.5269, 0.4384, 0.5792], ["O", 0.4275, 0.8289, 0.8288], ["O", 0.7809, 0.7768, 0.768], ["La", 0.5728, 0.3096, 0.8369], ["O", 0.6195, 0.4026, 0.7809], ["La", 0.9603, 0.7643, 0.8897], ["O", 0.8588, 0.9058, 0.4987], ["O", 0.1459, 0.0989, 0.3985], ["O", 0.991, 0.7487, 0.6862], ["La", 0.225, 0.9325, 0.8221], ["O", 0.9146, 0.2367, 0.6766], ["O", 0.101, 0.2817, 0.8329], ["O", 0.311, 0.2307, 0.4188], ["Nb", 0.3917, 0.3723, 0.5542], ["O", 0.7678, 0.816, 0.6958], ["O", 0.9191, 0.3647, 0.8969], ["Nb", 0.8904, 0.8075, 0.7301], ["O", 0.8037, 0.9652, 0.882], ["O", 0.4351, 0.7576, 0.9616], ["O", 0.9885, 0.6678, 0.7511], ["La", 0.3818, 0.6368, 0.6891], ["Nb", 0.9902, 0.5254, 0.4801], ["O", 0.4684, 0.5059, 0.6486], ["O", 0.2748, 0.469, 0.563], ["O", 0.1401, 0.5045, 0.7973], ["Nb", 0.8502, 0.3086, 0.5195], ["Nb", 0.6598, 0.2248, 0.9386], ["O", 0.6628, 0.6129, 0.7377], ["O", 0.0034, 0.8756, 0.8336], ["O", 0.1891, 0.6237, 0.6613], ["O", 0.5454, 0.7547, 0.6821], ["O", 0.743, 0.9236, 0.9618], ["O", 0.4969, 0.2863, 0.9609], ["Nb", 0.6056, 0.7619, 0.7284], ["O", 0.4241, 0.3181, 0.8828], ["O", 0.721, 0.6031, 0.5966], ["Nb", 0.6822, 0.9498, 0.9165], ["O", 0.0832, 0.3014, 0.558], ["O", 0.8952, 0.1403, 0.8182], ["O", 0.72, 0.3963, 0.9477], ["Nb", 0.1438, 0.2228, 0.513], ["La", 0.8269, 0.9288, 0.8124], ["O", 0.0216, 0.7968, 0.9493], ["O", 0.9316, 0.9454, 0.7493], ["O", 0.6411, 0.578, 0.8972]]}, "definitions": "The barrier for holes is the channel's valence edge less the insulator's, and that for electrons is the insulator's conduction edge less the channel's. By our own rule, the glass's valence edge passes over one filled level for every 20 anions, which in oxides usually puts it 0.2 to 0.7 eV under the highest, and with nitrogen can put it further. Its conduction edge passes over up to as many empty levels that are spread over fewer than ten atoms.", "run_times": ["r²SCAN and HSE06 on the channel's crystal in our DFT code (8 atoms): 41 s on 16 vCPUs (AMD EPYC).", "melt, quench and vibrations of the glass with PET-MAD, 6 runs (96 atoms): 1,632 to 2,655 s each on 4 vCPUs (AMD EPYC).", "r²SCAN relaxation of the glass in our DFT code, 6 runs (96 atoms): 173 to 681 s each on 16 vCPUs (AMD EPYC, Intel Xeon).", "levels of the glass in our DFT code, once with HSE06 and twice with dielectric-dependent PBE0, 6 runs (96 atoms): 316 to 1,322 s each on 16 vCPUs (AMD EPYC, Intel Xeon).", "melt and quench of the insulator on the channel with PET-MAD, 10 runs (228 atoms): 443 to 1,061 s each on 16 vCPUs (AMD EPYC, Intel Xeon).", "r²SCAN relaxation of the stack in our DFT code, 10 runs (228 atoms): 332 to 730 s each on 16 vCPUs (Intel Xeon)."]}